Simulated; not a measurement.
{"formula": "Dy5Ni2In4", "space_group": "Pbam", "property": "relaxed structure and formation energy", "method": {"name": "r²SCAN", "program": "our DFT code", "known_error": "On compounds of trivalent lanthanides with 4f in the core in our tests, it missed measured volumes by 1.5% and five formation enthalpies by 0.1 eV per atom on average. Its competing phases and elements may have used any of our builds. Put on one zero, their energies agreed within 0.13 meV per atom in nine of ten, but about one magnetic run in fifty ended in another state."}, "notes": ["A learned potential took the relaxation's first steps, and DFT finished it. No distortion of lower symmetry was looked for, except any that an order of spins or orbitals brings, so the crystal may be unstable against one.", "The hull is built from a list of measured and predicted phases of these elements, in the same method. Most of those were relaxed by a learned potential and then loosely by DFT, which in a few left the potential's cell as it was.", "The states at the Fermi level are averaged over about 0.1 eV.", "A label such as Dy1 counts that element's sites, in the structure's order.", "Our list of phases has no other structure of this formula, so none was compared.", "Dy is calculated as trivalent, with its 4f electrons held in the core, so their moment and levels are left out. Its PAW file is pslibrary's, regenerated with an added f projector that was set by agreement with VASP.", "Holding 4f in the core leaves false steps in formation energy from one lanthanide to the next. The energy above the hull mostly cancels these steps. A frozen 4f shell overstates the lanthanides' contraction."], "values": {"formation_energy_eV_per_atom": -0.623, "energy_above_hull_meV_per_atom": 2, "band_gap_eV": 0.0, "states_at_fermi_level_per_eV_per_atom": 0.63, "unenhanced_sommerfeld_coefficient_mJ_per_K2_per_mol_of_atoms": 1.48, "density_g_per_cm3": 9.11, "volume_Å3_per_atom": 23.02, "magnetic_order_without_4f_moments": "none", "list_of_orders": [{"order": "parallel spins", "energy_meV_per_magnetic_atom": -2.4}, {"order": "no moments", "energy_meV_per_magnetic_atom": 0}], "dimensions_of_bonding": 3, "is_polar": false, "nearest_neighbours_Å": {"Dy–Ni": 2.73, "Ni–In": 2.82, "Dy–In": 3.14}, "neighbours": {"Dy1": "8 In (4 at 3.19 and 4 at 3.30 Å) and 4 Dy (2 at 3.42 and 2 at 3.59 Å) [cuboctahedron]", "Dy2": "2 Ni at 2.73 Å (82° apart), 6 In (2 at 3.14, 2 at 3.27 and 2 at 3.42 Å) and 5 Dy at 3.42 to 3.62 Å", "Dy3": "4 Ni (2 at 2.88 and 2 at 2.91 Å), 6 In (2 at 3.21, 2 at 3.27 and 2 at 3.33 Å) and 3 Dy (1 at 3.55 and 2 at 3.59 Å)", "Ni": "6 Dy (2 at 2.73, 2 at 2.88 and 2 at 2.91 Å) and 3 In (1 at 2.82, 1 at 2.89 and 1 at 3.29 Å)", "In1": "2 Ni at 2.82 and 3.29 Å, 8 Dy at 3.21 to 3.33 Å and 3 In (1 at 3.23 and 2 at 3.59 Å)", "In2": "1 Ni at 2.89 Å, 8 Dy at 3.14 to 3.42 Å and 3 In (1 at 3.23 and 2 at 3.59 Å) [distorted anticuboctahedron]"}, "shortest_distances_of_other_pairs_Å": {"Ni–Ni": 3.59}, "lowest_mixture_of_other_formulas": [{"formula": "Dy11Ni4In9", "space_group": "Cmmm", "share_of_atoms": 0.935, "formation_energy_eV_per_atom": -0.629, "structure_is_from": "the Materials Project"}, {"formula": "Dy2Ni2In", "space_group": "Cmmm", "share_of_atoms": 0.065, "formation_energy_eV_per_atom": -0.57, "structure_is_from": "the Materials Project"}], "energy_above_that_mixture_meV_per_atom": 2}, "structure": {"cell": {"a": 7.918, "b": 17.843, "c": 3.585}, "sites": [["Dy", "2a", 0, 0, 0], ["Dy", "4g", 0.116, 0.4126, 0], ["Dy", "4g", 0.246, 0.2223, 0], ["Ni", "4h", 0.0243, 0.3046, 0.5], ["In", "4h", 0.0712, 0.8479, 0.5], ["In", "4h", 0.2073, 0.5705, 0.5]], "relaxed_in": "r²SCAN", "before_relaxation": {"source": "a calculated one from the Materials Project", "space_group": "Pbam", "cell": {"a": 7.912, "b": 17.817, "c": 3.597}, "sites": [["Dy", "2a", 0, 0, 0], ["Dy", "4g", 0.1154, 0.4127, 0], ["Dy", "4g", 0.2456, 0.2215, 0], ["Ni", "4h", 0.0254, 0.3045, 0.5], ["In", "4h", 0.0728, 0.8476, 0.5], ["In", "4h", 0.2072, 0.5699, 0.5]]}}, "measured": ["The measured Curie temperature of its Dy atoms is 105 K, with antiferromagnetic order at lower temperatures (quoted by Baran et al., Journal of Alloys and Compounds, 2021). The calculation holds the 4f electrons of Dy in the core, and so leaves out their moments."], "notes_on_the_results": {"notes": ["The formation energy is relative to hcp Dy (taken without spin, though weak 5d moments would lower that metal by about 20 meV per atom in r²SCAN with 4f frozen), ferromagnetic fcc Ni and tetragonal In.", "The relaxed crystal is itself among the listed phases, one from the Materials Project, and the Materials Project or the COD lists a sample in its space group.", "This is the lowest state found from seven collinear starts. The list's distances and energies, per magnetic atom, are from rougher runs with fewer k-points, on the structure relaxed from parallel spins. The differences below zero are too small for those runs to tell, and the lowest had no final run. The atoms that count as magnetic here are 1/5 of the Dy."]}, "run_times": {"relaxation_and_ground_state": ["The learned potential PET-OMat, first guess at the structure, which DFT may not use (22 atoms): 9 s on 4 vCPUs (Intel Xeon).", "Our DFT code, r²SCAN single point, 4 runs (22 atoms): from 28 s (80 k-points, light settings) to 63 s (20 k-points, spin-polarised) on 4 vCPUs (AMD EPYC), summing to 2.6 min.", "Our DFT code, r²SCAN single point, 8 runs: from 22 s (22 atoms, 180 k-points) to 1.7 min (44 atoms, 36 k-points, spin-polarised, light settings) on 16 vCPUs, summing to 6.9 min.", "Our DFT code, r²SCAN relaxation (22 atoms, 96 k-points, 4 steps): 24 s on 16 vCPUs (AMD EPYC).", "Our DFT code, r²SCAN single point with band energies (22 atoms, 96 k-points, bands at 118 k-points): 50 s on 16 vCPUs (AMD EPYC).", "Together these used 2.4 vCPU-hours."]}}